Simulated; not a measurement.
{"formula": "MoTe2", "space_group": "P6_3/mmc", "property": "a dopant's or impurity's charge states, levels and formation energy", "of": {"defect": "Ga on Mo's site"}, "series": ["Guests on Mo's site in MoTe2 (P6_3/mmc)", "Ga on Mo's site in different crystals"], "results": {"r²SCAN+rVV10": {"method": {"name": "r²SCAN+rVV10 supercell at one k-point, searched from several starting structures in PBEsol, corrected for its size, and set against HSE06's band edges, with the energies of the states that are stable or nearly so from a larger supercell of 114 atoms at four k-points", "program": "VASP 6.6.1 for the supercells and the alignment of the band edges, and our DFT code for the host's permittivities, gap in HSE06 and competing phases, with our own scripts for the search, the relaxations and the size correction", "known_error": "As it's run here, 23 levels of single acceptors were 0.20 eV from measured ones on average, or 48% of their mean depth, and mostly too deep. It gave no value for 1 more, which may be the harder ones. The tests of the method as it's run here weren't blind: the calculation, and our rules for which values count, were refined after results on those cases had been seen, though nothing was fitted to them. With earlier builds and no larger supercell, a blind test missed our pass mark on 15 acceptors, whose depths were 0.20 eV from measured ones on average (75% of the mean depth), and mostly too large. Formation energies were checked only for 8 interstitial 3d metals in Si, and were 0.43 eV (16%) from measured ones on average, and mostly too low.", "formation_energies": "They are VASP's, all lowered by 0.01 eV, which is our DFT code's difference from it on single points at a charge of −1, each with its own elements. That is because VASP's PAW files here are lighter."}, "values": {"host_band_gap_in_HSE06_eV": 1.19, "stable_charges": [0, -1, -2, -3], "further_charges_may_be_stable": true, "transition_levels": [{"charges": "0/-1", "above_valence_band_eV": 0.59, "below_conduction_band_eV": 0.6}, {"charges": "-1/-2", "above_valence_band_eV": 0.78, "below_conduction_band_eV": 0.41}, {"charges": "-2/-3", "above_valence_band_eV": 1.14, "below_conduction_band_eV": 0.05}], "formation_energy_with_fermi_level_at_valence_band_top_eV": {"0": 2.88, "-1": 3.47, "-2": 4.25, "-3": 5.39}, "formation_energy_with_fermi_level_in_mid_gap_eV": 2.87, "growth_for_these_energies": {"favours_the_defect": "most", "chemical_potentials_from_elements_at_0_K_eV": {"Ga": -0.88, "Mo": -0.82}, "in_equilibrium_with": ["solid Ga₂Te₅ from the Materials Project", "solid Ga₂Te₃ from the Materials Project"]}, "unpaired_electrons": {"0": null, "-1": null, "-2": 1, "-3": 0}, "capture_of_a_carrier": {"charge_before": 0, "captures": "electron", "zero_phonon_line_eV": 0.6, "relaxation_energy_eV": 0.08, "mean_phonon_energy_meV": null, "huang_rhys_factor": null, "classical_barrier_to_nonradiative_capture_eV": null, "emission_peak_if_radiative_eV": 0.51, "emission_width_at_300_K_eV": 0.15}}, "bader_charges": {"method": "Bader's partition of r²SCAN+rVV10's density in our DFT code, on VASP's structures and spins, in units of e. They are usually much smaller than formal charges.", "by_the_cell's_charge": {"+1": {"guest": 0.45, "atom_that_it_replaces": 0.68, "nearest_neighbours": [{"element": "Mo", "count": 2, "mean_charge": 0.68, "in_the_perfect_crystal": 0.68}, {"element": "Te", "count": 4, "mean_charge": -0.33, "in_the_perfect_crystal": -0.34}]}, "0": {"guest": 0.59, "atom_that_it_replaces": 0.68, "nearest_neighbours": [{"element": "Mo", "count": 1, "mean_charge": 0.68, "in_the_perfect_crystal": 0.68}, {"element": "Te", "count": 6, "mean_charge": -0.33, "in_the_perfect_crystal": -0.34}]}, "−1": {"guest": 0.69, "atom_that_it_replaces": 0.68, "nearest_neighbours": [{"element": "Te", "count": 6, "mean_charge": -0.41, "in_the_perfect_crystal": -0.34}]}, "−2": {"guest": 0.68, "atom_that_it_replaces": 0.68, "nearest_neighbours": [{"element": "Te", "count": 6, "mean_charge": -0.44, "in_the_perfect_crystal": -0.34}]}, "−3": {"guest": 0.69, "atom_that_it_replaces": 0.68, "nearest_neighbours": [{"element": "Te", "count": 6, "mean_charge": -0.46, "in_the_perfect_crystal": -0.34}]}}}, "second_code": {"method": "Our DFT code repeated the stable states in r²SCAN+rVV10 as single points on VASP's structures and spins, with its own PAW files and its own energies of the elements. It then searched each for a lower electronic state, with the spin free and the atoms held. The structures, the band edges, any change in a larger supercell and any hydrogen-like estimate are taken from the first calculation, so those aren't checked.", "levels_above_valence_band": {"(0/−1)": {"VASP_eV": 0.59, "dft_eV": 0.6, "difference_as_percent_of_the_gap": 0.7}, "(−1/−2)": {"VASP_eV": 0.78, "dft_eV": 0.78, "difference_as_percent_of_the_gap": 0.2}, "(−2/−3)": {"VASP_eV": 1.14, "dft_eV": 1.16, "difference_as_percent_of_the_gap": 1.6}}, "formation_energy_from_the_elements_in_mid_gap": {"VASP_eV": 2.81, "dft_eV": 2.81, "difference_as_percent": -0.2}, "search_by_charge": {"+1": "It found no state more than 0.05 eV lower.", "0": "It found no state more than 0.05 eV lower.", "−1": "It found no state more than 0.05 eV lower.", "−2": "It found no state more than 0.05 eV lower.", "−3": "It found no state more than 0.05 eV lower."}}, "g0w0": {"method": "Our DFT code ran G₀W₀ from r²SCAN, without spin–orbit coupling, on the host's own cell, with a k-mesh of 5×5×2, and on the defect's closed shells, with the supercell's 54 sites and one k-point. A closed shell's quasiparticle gives the level with the atoms held, and our own code corrects that for the cell's size, taking its charge as a point. It also adds the change that treating the layers as dielectric slabs makes to r²SCAN+rVV10's level in that cell. VASP's energy of the relaxation that follows is added where an electron leaves, and subtracted where one arrives. A level that takes several electrons at once is the mean of its steps. These levels weren't converged in the cell's size or checked against measurements, and a d or f level can depend strongly on the functional from which G₀W₀ starts.", "host's_gap_eV": 1.09, "levels": {"(−2/−3)": {"r²SCAN+rVV10's_level_as_percent_of_HSE06's_gap": 96, "G₀W₀'s_level_above_its_valence_band_eV": 1.06, "as_percent_of_its_gap": 98, "steps": [{"from_charge": -3, "to_charge": -2, "G₀W₀'s_level_with_the_atoms_held_eV": 1.21, "r²SCAN+rVV10's_relaxation_energy_eV": 0.05, "change_in_a_larger_supercell_eV": -0.19}]}}}}, "HSE06": {"method": {"name": "HSE06 supercell at one k-point, with the atoms relaxed from where r²SCAN+rVV10 left them after a search in PBEsol, and corrected for its size, with r²SCAN+rVV10's changes of energy in a larger supercell of 114 atoms at four k-points", "program": "Our DFT code, after the semilocal runs in VASP 6.6.1, with our own scripts for the search, the relaxations and the size correction", "known_error": "As it's run here, 22 levels of single acceptors were 0.12 eV from measured ones on average, or 29% of their mean depth. It gave no value for 2 more, which may be the harder ones. The tests of the method as it's run here weren't blind: the calculation, and our rules for which values count, were refined after results on those cases had been seen, though nothing was fitted to them."}, "values": {"host_band_gap_eV": 1.21, "stable_charges": null, "transition_levels": [{"charges": "+1/0", "above_valence_band_eV": null, "below_conduction_band_eV": null}, {"charges": "0/-1", "above_valence_band_eV": null, "below_conduction_band_eV": null}, {"charges": "-1/-2", "above_valence_band_eV": null, "below_conduction_band_eV": null}]}, "second_code": {"method": "For a random sample, VASP repeated this study in HSE06 with its own PAW files, from the same structures of r²SCAN's, which it relaxed. It shares the host's gap, the step from the supercell's k-point to the valence-band top, the permittivity and r²SCAN's changes in a larger supercell. It tried only the spins that r²SCAN had, and made no search for a lower state.", "differences": "The charges that come out stable in the supercell, before any doubt of them, are +1, 0, −1, −2 in our DFT code, but +1, 0, −1, −2, −3 in VASP."}}, "DD-RSH-CAM": {"method": {"name": "DD-RSH-CAM supercell at one k-point, with the atoms relaxed from where r²SCAN+rVV10 left them after a search in PBEsol, and corrected for its size, with r²SCAN+rVV10's changes of energy in a larger supercell of 114 atoms at four k-points", "program": "Our DFT code, after the semilocal runs in VASP 6.6.1, with our own scripts for the search, the relaxations and the size correction", "known_error": "As it's run here, 20 levels of single acceptors were 0.53 eV from measured ones on average, or 122% of their mean depth, and mostly too deep. We count that as a miss. It gave no value for 4 more, which may be the harder ones. The tests of the method as it's run here weren't blind: the calculation, and our rules for which values count, were refined after results on those cases had been seen, though nothing was fitted to them."}, "values": {"host_band_gap_eV": 1.14, "stable_charges": null, "transition_levels": [{"charges": "+1/0", "above_valence_band_eV": null, "below_conduction_band_eV": null}, {"charges": "0/-1", "above_valence_band_eV": null, "below_conduction_band_eV": null}, {"charges": "-1/-2", "above_valence_band_eV": null, "below_conduction_band_eV": null}]}, "second_code": {"method": "For a random sample, VASP repeated this study in DD-RSH-CAM with its own PAW files, from the same structures of r²SCAN's, which it relaxed. It shares the host's gap, the step from the supercell's k-point to the valence-band top, the permittivity and r²SCAN's changes in a larger supercell. It tried only the spins that r²SCAN had, and made no search for a lower state.", "differences": "At a charge of 0 the state has 1 unpaired electron in our DFT code, but 3 unpaired electrons in VASP."}}}, "formation_energy_from_the_elements_in_mid_gap": {"about": "The guest comes from its element at 0 K, and any atom that it replaces returns to its own, so no compound limits their chemical potentials. The Fermi level is in the middle of HSE06's gap, and each method has its own lowest charge there. The elements have r²SCAN's structures and magnetic orders in each method, but for weak moments and moves worth under 0.05 eV, and any change that r²SCAN found in a larger supercell is added in each. Unless it's noted otherwise, the r²SCAN and rev-vdW-DF2 values are VASP's, shifted by our DFT code's difference from it on single points in r²SCAN. The HSE06 value comes from the same code and supercells as its levels, with no dispersion forces. The rev-vdW-DF2 value comes from single points in VASP on r²SCAN's structures and spins, at each charge within 0.5 eV of the lowest in r²SCAN. HSE06's and rev-vdW-DF2's formation energies haven't been checked against measurements.", "r²SCAN+rVV10": {"program": "VASP, shifted towards our DFT code", "charge": -1, "energy_eV": 2.81}, "HSE06": {"no_value": "It isn't settled in this method."}, "rev-vdW-DF2": {"program": "VASP, shifted towards our DFT code", "charge": -1, "energy_eV": 2.69}, "agreement": {"on_the_sign": "they agree", "spread_eV": 0.12, "spread_as_percent_of_the_mean_size": 4}}, "explaining_quantities": {"about": "These are for the first supercell, and the charges that came out stable, except those whose energy is only an estimate. Each functional relaxes from the last one's structure, and stops once it's predicted to gain under 8 meV more (16 in r²SCAN, after its first step), so distances may be a few hundredths of an Å off its own minimum, or still the last one's. One k-point can split bonds that should be equal, by as much as 6% for a soft centre in a narrow gap, and so a splitting of that size doesn't show a real distortion. A guest's move off its site may be false too. Orbitals are Kohn–Sham ones at the supercell's one k-point, which misses the band edges, and count from that functional's own valence-band top with no correction for the cell's charge, so they aren't transition levels. The nearest atoms needn't all be bonded.", "host_band_edges_on_r²SCAN+rVV10's_structure_with_the_mean_potentials_aligned": {"r²SCAN+rVV10": {"valence_band_top_eV": 0.0, "conduction_band_bottom_eV": 0.86}, "HSE06": {"valence_band_top_eV": -0.25, "conduction_band_bottom_eV": 0.94}}, "host_static_permittivity_in_r²SCAN_principal_values": [8.9, 20.4, 20.4], "r²SCAN+rVV10": {"moments_and_shares": "within VASP's atomic spheres", "nearest_atoms_of_the_replaced_atom_Å": {"Te": [2.71, 2.71, 2.72, 2.72, 2.72, 2.72]}, "by_charge": {"+1": {"is_settled": false, "nearest_atoms_Å": {"Te": [2.68, 2.69, 2.69, 2.69, 3.34, 3.35], "Mo": [2.79, 2.81]}, "guest_off_its_site_Å": 1.06, "largest_move_of_a_host_atom_Å": 0.35, "the_cell's_moment_μB": 0, "highest_filled_orbital": {"eV": -0.16, "percent_on_the_guest": 3}, "lowest_empty_orbital": {"eV": 0.33, "percent_on_the_guest": 0}}, "0": {"is_settled": false, "nearest_atoms_Å": {"Te": [2.69, 2.69, 2.7, 2.7, 2.91, 3.13], "Mo": [3.27, 3.29]}, "guest_off_its_site_Å": 0.49, "largest_move_of_a_host_atom_Å": 0.23, "the_cell's_moment_μB": 3, "moment_on_the_guest_μB": -0.01, "highest_filled_orbital": {"eV": 0.08, "percent_on_the_guest": 1}, "lowest_empty_orbital": {"eV": 0.41, "percent_on_the_guest": 1}}, "-1": {"is_settled": false, "nearest_atoms_Å": {"Te": [2.75, 2.76, 2.76, 2.78, 2.8, 2.81]}, "guest_off_its_site_Å": 0.09, "largest_move_of_a_host_atom_Å": 0.19, "the_cell's_moment_μB": 2, "moment_on_the_guest_μB": -0.01, "highest_filled_orbital": {"eV": 0.29, "percent_on_the_guest": 2}, "lowest_empty_orbital": {"eV": 0.61, "percent_on_the_guest": 1}}, "-2": {"nearest_atoms_Å": {"Te": [2.74, 2.74, 2.75, 2.75, 2.77, 2.87]}, "guest_off_its_site_Å": 0.12, "largest_move_of_a_host_atom_Å": 0.22, "the_cell's_moment_μB": 1, "moment_on_the_guest_μB": 0.0, "highest_filled_orbital": {"eV": 0.57, "percent_on_the_guest": 1}, "lowest_empty_orbital": {"eV": 0.97, "percent_on_the_guest": 0}}, "-3": {"nearest_atoms_Å": {"Te": [2.73, 2.74, 2.75, 2.77, 2.77, 2.8]}, "guest_off_its_site_Å": 0.1, "largest_move_of_a_host_atom_Å": 0.2, "the_cell's_moment_μB": 0, "highest_filled_orbital": {"eV": 0.8, "percent_on_the_guest": 0}, "lowest_empty_orbital": {"eV": 1.09, "percent_on_the_guest": 0}}}}, "HSE06": {"moments_and_shares": "Hirshfeld's and Voronoi's, in our DFT code", "nearest_atoms_of_the_replaced_atom_Å": {"Te": [2.7, 2.7, 2.71, 2.71, 2.71, 2.71]}, "by_charge": {"+1": {"is_settled": false, "nearest_atoms_Å": {"Te": [2.67, 2.67, 2.67, 2.68, 3.33, 3.34], "Mo": [2.78, 2.8]}, "guest_off_its_site_Å": 1.07, "the_cell's_moment_μB": 0, "highest_filled_orbital": {"eV": -0.21, "percent_on_the_guest": 2}, "lowest_empty_orbital": {"eV": 0.63, "percent_on_the_guest": 1}}, "0": {"is_settled": false, "nearest_atoms_Å": {"Te": [2.66, 2.66, 2.66, 2.66], "Mo": [2.77, 2.79]}, "guest_off_its_site_Å": 1.1, "largest_move_of_a_host_atom_Å": 0.38, "the_cell's_moment_μB": 1, "moment_on_the_guest_μB": 0.02, "highest_filled_orbital": {"eV": 0.02, "percent_on_the_guest": 4}, "lowest_empty_orbital": {"eV": 0.96, "percent_on_the_guest": 1}}, "-1": {"is_settled": false, "nearest_atoms_Å": {"Te": [2.75, 2.75, 2.76, 2.77, 2.81, 2.81]}, "guest_off_its_site_Å": 0.09, "largest_move_of_a_host_atom_Å": 0.21, "the_cell's_moment_μB": 2, "moment_on_the_guest_μB": 0.01, "highest_filled_orbital": {"eV": 0.32, "percent_on_the_guest": 4}, "lowest_empty_orbital": {"eV": 0.92, "percent_on_the_guest": 2}}, "-2": {"is_settled": false, "nearest_atoms_Å": {"Te": [2.73, 2.74, 2.75, 2.75, 2.77, 2.86]}, "guest_off_its_site_Å": 0.12, "largest_move_of_a_host_atom_Å": 0.22, "the_cell's_moment_μB": 1, "moment_on_the_guest_μB": 0.01, "highest_filled_orbital": {"eV": 0.52, "percent_on_the_guest": 3}, "lowest_empty_orbital": {"eV": 1.45, "percent_on_the_guest": 1}}}}, "DD-RSH-CAM": {"moments_and_shares": "Hirshfeld's and Voronoi's, in our DFT code", "nearest_atoms_of_the_replaced_atom_Å": {"Te": [2.7, 2.7, 2.71, 2.71, 2.71, 2.71]}, "by_charge": {"+1": {"is_settled": false, "nearest_atoms_Å": {"Te": [2.69, 2.69, 2.69, 2.69, 3.33, 3.34], "Mo": [2.79, 2.81]}, "guest_off_its_site_Å": 1.06, "the_cell's_moment_μB": 0, "highest_filled_orbital": {"eV": -0.18, "percent_on_the_guest": 3}, "lowest_empty_orbital": {"eV": 0.63, "percent_on_the_guest": 1}}, "0": {"is_settled": false, "nearest_atoms_Å": {"Te": [2.67, 2.68, 2.68, 2.68], "Mo": [2.78, 2.79]}, "guest_off_its_site_Å": 1.1, "the_cell's_moment_μB": 1, "moment_on_the_guest_μB": 0.02, "highest_filled_orbital": {"eV": 0.03, "percent_on_the_guest": 4}, "lowest_empty_orbital": {"eV": 0.87, "percent_on_the_guest": 1}}, "-1": {"is_settled": false, "nearest_atoms_Å": {"Te": [2.76, 2.76, 2.77, 2.78, 2.81, 2.82]}, "guest_off_its_site_Å": 0.1, "largest_move_of_a_host_atom_Å": 0.22, "the_cell's_moment_μB": 2, "moment_on_the_guest_μB": 0.01, "highest_filled_orbital": {"eV": 0.32, "percent_on_the_guest": 4}, "lowest_empty_orbital": {"eV": 0.85, "percent_on_the_guest": 2}}, "-2": {"is_settled": false, "nearest_atoms_Å": {"Te": [2.74, 2.75, 2.76, 2.76, 2.78, 2.86]}, "guest_off_its_site_Å": 0.12, "largest_move_of_a_host_atom_Å": 0.22, "the_cell's_moment_μB": 1, "moment_on_the_guest_μB": 0.01, "highest_filled_orbital": {"eV": 0.48, "percent_on_the_guest": 4}, "lowest_empty_orbital": {"eV": 1.37, "percent_on_the_guest": 2}}}}}, "structure": {"host": {"relaxed_in": "r²SCAN+rVV10", "relaxed_by": "our DFT code", "cell": {"a": 3.542, "c": 14.181}, "sites": [["Mo", "2c", "1/3", "2/3", 0.25], ["Te", "4f", "1/3", "2/3", 0.6235]], "starting_structure": "a measured one from the Crystallography Open Database"}, "defect_in_r²SCAN+rVV10": {"supercell_vectors_Å": [[10.627, 0.0, 0.0], [5.313, 9.203, 0.0], [0.0, 0.0, 14.181]], "the_16_nearest_atoms_from_the_guest_by_charge_Å": {"+1, not settled": [["Te", -1.01, 1.67, 1.84], ["Te", 0.94, -1.73, -1.83], ["Te", -1.01, 1.68, -1.84], ["Te", 0.94, -1.73, 1.83], ["Mo", 0.84, 2.66, 0.0], ["Mo", 2.74, -0.61, 0.0], ["Te", -2.6, -1.51, -1.45], ["Te", -2.6, -1.52, 1.46], ["Te", 2.63, 1.52, -1.74], ["Te", 2.63, 1.52, 1.74], ["Mo", -2.81, 2.73, 0.01], ["Mo", 0.96, -3.82, 0.0], ["Mo", -4.64, -0.49, 0.0], ["Mo", -2.73, -3.79, 0.0], ["Te", 0.83, 4.59, 1.88], ["Te", 0.83, 4.59, -1.87]], "0, not settled": [["Te", -0.47, 1.91, 1.83], ["Te", -0.46, 1.96, -1.79], ["Te", 1.42, -1.39, 1.83], ["Te", 1.47, -1.4, -1.78], ["Te", -2.14, -1.26, -1.52], ["Te", -2.23, -1.31, 1.77], ["Mo", 1.35, 2.98, 0.04], ["Mo", 3.27, -0.35, 0.04], ["Mo", -2.23, 2.97, 0.04], ["Mo", 1.45, -3.45, 0.04], ["Te", 3.1, 1.77, -1.7], ["Te", 3.09, 1.76, 1.79], ["Mo", -4.11, -0.27, 0.07], ["Mo", -2.25, -3.46, 0.08], ["Te", -3.95, 1.78, -1.73], ["Te", -0.41, -4.35, -1.73]], "-1, not settled": [["Te", -0.08, 2.1, 1.77], ["Te", -0.08, 2.1, -1.79], ["Te", 1.78, -1.15, 1.76], ["Te", 1.79, -1.15, -1.79], ["Te", -1.88, -1.11, -1.76], ["Te", -1.89, -1.11, 1.75], ["Mo", 1.7, 3.2, -0.01], ["Mo", 3.64, -0.15, -0.01], ["Mo", -1.87, 3.17, -0.01], ["Mo", 1.8, -3.24, -0.01], ["Mo", -3.75, -0.09, -0.01], ["Mo", -1.92, -3.23, -0.01], ["Te", 3.44, 1.97, 1.73], ["Te", 3.44, 1.97, -1.75], ["Te", -3.59, 1.99, 1.77], ["Te", -3.59, 1.99, -1.78]], "-2": [["Te", -0.12, 2.07, -1.78], ["Te", 1.74, -1.16, -1.77], ["Te", -1.88, -1.11, 1.67], ["Te", -0.11, 2.09, 1.79], ["Te", 1.77, -1.17, 1.78], ["Te", -1.92, -1.14, -1.8], ["Mo", 1.64, 3.2, -0.01], ["Mo", 3.62, -0.22, -0.01], ["Mo", -1.89, 3.14, -0.01], ["Mo", 1.77, -3.25, -0.01], ["Mo", -3.8, -0.13, -0.03], ["Mo", -1.96, -3.26, -0.03], ["Te", 3.39, 1.93, 1.71], ["Te", 3.38, 1.93, -1.73], ["Te", -3.62, 1.96, 1.75], ["Te", -3.62, 1.97, -1.78]], "-3": [["Te", -0.08, 2.08, -1.78], ["Te", -0.08, 2.08, 1.78], ["Te", 1.77, -1.14, -1.76], ["Te", 1.78, -1.15, 1.78], ["Te", -1.87, -1.11, 1.72], ["Te", -1.89, -1.12, -1.75], ["Mo", 1.69, 3.18, 0.0], ["Mo", -1.85, 3.12, 0.0], ["Mo", 3.63, -0.17, 0.01], ["Mo", 1.79, -3.21, 0.0], ["Mo", -3.76, -0.08, -0.01], ["Mo", -1.91, -3.26, 0.0], ["Te", 3.43, 1.96, -1.73], ["Te", 3.43, 1.96, 1.74], ["Te", -3.6, 1.99, 1.77], ["Te", -3.6, 2.0, -1.78]]}}}, "notes": {"on all the methods": ["Charges from +1 to −3 were calculated, in a supercell of 54 atoms whose images lie 10.6 Å apart. There, at one mean-value k-point, away from Γ, VASP relaxed 87 defect structures with PBEsol, and then, with r²SCAN+rVV10, the best at each charge that the defect held. A relaxation stops, often at its first step in the second functional, once it is predicted to gain under 4 meV more in the first or 8 meV in the second (16 after its first step), and that gain is counted. One that runs out of steps may have up to 50 meV left. The size correction (after Kumagai and Oba) uses a static permittivity of 9 to 20 by axis. That correction takes the crystal as uniform, and served for the search's comparisons of sites, structures and spins in PBEsol and r²SCAN+rVV10, and for relaxation energies. For the formation energies and levels it was then replaced, in each functional and supercell, by a like correction for a Gaussian charge in a stack of dielectric slabs, one for each layer, with 0.5 Å of vacuum between them and the same overall permittivities. That includes a dipole across the nearest gap between layers, whose size was matched to the far atoms' potentials. None of the tests against measurements used the slabs. Of the structures in PBEsol, 52 began from random distortions, at charges of +1, 0, −1, −2 and −3. Where PBEsol left other forms near the best there, the lowest few were relaxed in r²SCAN+rVV10 too. Last, eight in PBEsol began from the best structure of a nearby charge. That stage found no clearly lower state that is counted. Since the first supercell's size can decide between close structures, five more of them, at charges of 0, −2 and −3, were relaxed in r²SCAN+rVV10 in a larger one too. No clearly lower state came of that.", "This Ga has no valence electron left to give once the defect's charge is −1, so at +1 the further holes are on the host's atoms.", "Only the nearest neighbours are listed, so longer bonds may be left out.", "Every value leaves out spin–orbit coupling, which in r²SCAN+rVV10 hardly changes the host's gap.", "The host was relaxed with its symmetry kept. On a coarser k-mesh that both codes took, VASP's gap with the supercell's PAW files differs from our DFT code's in HSE06 by −0.004 eV (−0.3%), and in DD-RSH-CAM by +0.008 eV (+0.7%).", "DD-RSH-CAM's share of exact exchange comes from the electronic permittivity in r²SCAN, and wasn't made self-consistent. Fitted to the screening in the random-phase approximation on r²SCAN's bands, its inverse range is 1.32 Å⁻¹.", "The search can still miss a lower structure. In 91 settled defects of a random sample, twelve further random starting structures at each charge that they held lowered the least energy at some Fermi level by over 0.1 eV in 11, in r²SCAN's first supercell. The median of those falls was 0.4 eV (17% of the gap), and the largest 1.9 eV. Counting unstable charges too, 27 of 424 states fell by over 0.1 eV. This record's values include no such further random structures.", "To scale any error here, 0.1 eV is 8.4% of this crystal's gap in HSE06. The tests and other runs of ours that the methods' notes cite mostly used earlier builds of the programs."], "on r²SCAN+rVV10": ["Aligned by the mean electrostatic potential, HSE06's valence-band top lies 0.25 eV below r²SCAN+rVV10's, and its conduction-band bottom 0.08 eV above r²SCAN+rVV10's, whose gap is 0.86 eV with the supercell's settings. Unless it is said below, a deep level stays put while those edges move, so its depth changes by that edge's shift.", "With r²SCAN+rVV10, VASP also relaxed the states that are stable or nearly so in a larger supercell, of 114 atoms whose images lie 15.4 Å apart, and corrected them likewise. That changed their energies by +0.02 eV at 0, −0.03 eV at −1, −0.18 eV at −2 and −0.37 eV at −3. In that cell they and the perfect crystal were last relaxed with four k-points in place of one, which by itself changed their energies by up to 0.02 eV. One more state was run in that cell, but at a charge of +1, a carrier that was held in the first cell didn't stay localised there by our test, which can be too strict, so its energy is less sure. The results include those changes, while the structures and the relaxation that follows a capture are the first cell's. Any other charge takes the change of the nearest one that was repeated. Counting from the valence-band top, the first cell alone gave (+1/0) at 0.44 eV; (0/−1) at 0.65 eV; (−1/−2) at 0.93 eV. Not all of that is settled. A still larger cell might move (−1/−2) and (−2/−3) by up to as much again, either way.", "At a charge of −1, with two unpaired electrons and 80% of the atoms' spin on five Mo, it has 6 Te at 2.75 to 2.81 Å, where Mo had 6 Te at 2.72 Å. At a charge of 0, with three unpaired electrons and 66% of the atoms' spin on four Mo and one Te, it has 6 Te at 2.69 to 3.13 Å and 1 Mo at 3.27 Å, where Mo had 6 Te at 2.72 Å, and lies 0.5 Å off the site. At a charge of −2, with one unpaired electron and 77% of the atoms' spin on five Mo, it has 6 Te at 2.74 to 2.87 Å, where Mo had 6 Te at 2.72 Å. At a charge of +1, it has 4 Te at 2.69 Å and 2 Mo at 2.80 Å, where Mo had 6 Te at 2.72 Å (of which 2 Te are now 3.34 Å away), and lies 1.1 Å off the site. At a charge of −3, it has 6 Te at 2.73 to 2.80 Å, where Mo had 6 Te at 2.72 Å.", "At a charge of 0 the defect can capture an electron from the conduction-band bottom, which frees 0.60 eV. The atoms then move, by 4.5 amu^½ Å in mass-weighted distance, and give 0.08 eV to phonons, so the emission peaks at 0.51 eV. They relax too little within the cell for the phonons' energy to be told from noise, but by a classical estimate the band is 0.15 eV wide at half its height at 300 K. As it came, that energy is 10 meV, for a Huang–Rhys factor of 8.2, which is only for information. The two states' parabolas cross 0.80 eV up, which is the classical barrier to capture without light. Any error in HSE06's gap passes into these energies. With so little relaxation the barrier can't be told from noise either. In our tests of an earlier version of this method in GaN, emission peaks were 0.15 to 0.9 eV too low, or 4 to 26% of its gap. This capture's relaxation rests on one k-point in the first supercell, and has no usable check on more. ", "Each layer's mean position in its plane was held, since in a supercell one defect can make whole layers slide, as it couldn't in a large crystal. The spin isn't settled, since in the first supercell, with two unpaired electrons the charge of +1 lies only about 0.11 eV higher than with none; and with one unpaired electron the charge of 0 lies only about 0.01 eV higher than with three; and with no unpaired electrons the charge of −1 lies only about 0.10 eV higher than with two. That near the conduction-band bottom, and at so high a charge, (−2/−3) may not lie in the gap at all, given the error of the correction for the cell's size.", "At a charge of +1 the larger supercell gave no usable energy for its lowest state, so that charge's energy and levels aren't settled. Whether a charge more positive than 0 is stable isn't known, since that turns on an energy that this method can't give.", "These numbers aren't settled, and are only for information. With the Fermi level at the valence-band top, the formation energy came out at 2.44 eV at a charge of +1. Counted from the valence-band top, the runs put the level (+1/0) at 0.44 eV.", "The level (−2/−3) lies inside r²SCAN's own conduction band, and would leave the gap if it moved with that edge to HSE06's. The charge −1 is stable by only 0.09 eV, which is within this method's error, so it may not be stable at all.", "The chemical potentials rest on energies at 0 K in r²SCAN+rVV10, by our DFT code, of the elements, the host and any competing phases, each relaxed within its symmetry and searched for lower magnetic states in small cells. Those phases were picked from lists of known and predicted crystals by earlier calculations and learned potentials' estimates, so one may have been missed. Unmeasured cells that seem to be only the host with a little of the guest weren't counted."], "on HSE06": ["Our DFT code then relaxed the perfect cell and eight of the defect's structures in HSE06, on the same lattice but without dispersion forces. The perfect cell's atoms moved by up to 0.02 Å, which gained 0.13 eV, and the defect's structures were given the same moves beforehand. The valence-band top and the gap of 1.21 eV are HSE06's by our DFT code for the crystal's own cell, whose atoms were relaxed likewise, but on a k-mesh and with its symmetry kept. That widened the gap by 0.02 eV.", "The study in r²SCAN has these doubts. At a charge of +1 the larger supercell gave no usable energy for its lowest state, so that charge's energy and levels aren't settled. Whether a charge more positive than 0 is stable isn't known, since that turns on an energy that this method can't give. The hybrid started only from its structures, so a level beside a charge of +1 isn't settled here either.", "At each structure's end our DFT code searched for a lower electronic state, with the net spin free. The atoms were held in that search, so it can miss a state that is lower only once they have moved. At a charge of −3 it found a state 0.15 eV lower, with a net moment of 0.0 μB, which isn't counted, since the host's atoms take moments in it.", "With r²SCAN+rVV10, VASP also relaxed the states that are stable or nearly so in a larger supercell, of 114 atoms whose images lie 15.4 Å apart, and corrected them likewise. That changed their energies by +0.02 eV at 0, −0.03 eV at −1, −0.18 eV at −2 and −0.37 eV at −3. In that cell they and the perfect crystal were last relaxed with four k-points in place of one, which by itself changed their energies by up to 0.02 eV. One more state was run in that cell, but at a charge of +1, a carrier that was held in the first cell didn't stay localised there by our test, which can be too strict, so its energy is less sure. HSE06 wasn't run in that cell, and its energies at those charges are given the same changes. A still larger cell might move a level by up to as much again, either way. Any other charge takes the change of the nearest one that was repeated.", "As the Fermi level rises through the gap, the defect's charge seems to go from +1 to 0, then −1, then −2. (+1/0) isn't settled, and came out 0.24 eV above the valence-band top and 0.97 eV below the conduction-band bottom. (0/−1) isn't settled, and came out 0.57 eV above the valence-band top and 0.64 eV below the conduction-band bottom. (−1/−2) isn't settled, and came out 0.60 eV above the valence-band top and 0.61 eV below the conduction-band bottom.", "Counting from the valence-band top, the study from r²SCAN+rVV10's energies, in HSE06's gap of 1.19 eV on r²SCAN's structure, has (+1/0) at 0.44 eV; (0/−1) at 0.59 eV; (−1/−2) at 0.78 eV; (−2/−3) at 1.14 eV. Not all of that study's levels are settled.", "At a charge of −1, with two unpaired electrons and 72% of the atoms' spin on five Mo, it has 6 Te at 2.75 to 2.81 Å, where Mo had 6 Te at 2.71 Å. At a charge of 0, with one unpaired electron and 84% of the atoms' spin on five Mo, it has 4 Te at 2.66 Å and 2 Mo at 2.78 Å, where Mo had 6 Te at 2.71 Å (of which 2 Te are now 3.35 Å away), and lies 1.1 Å off the site. At a charge of −2, with one unpaired electron and 84% of the atoms' spin on six Mo, it has 6 Te at 2.73 to 2.86 Å, where Mo had 6 Te at 2.71 Å. At a charge of +1, it has 4 Te at 2.67 Å and 2 Mo at 2.79 Å, where Mo had 6 Te at 2.71 Å (of which 2 Te are now 3.33 Å away), and lies 1.1 Å off the site.", "The defect's own relaxation in HSE06 gained 0.01 eV at +1, 0.01 eV at 0, 0.01 eV at −1, 0.03 eV at −2 and 0.01 eV at −3.", "The following capture's numbers are only for information, and aren't settled, since its level isn't. At a charge of 0 the defect can capture an electron from the conduction-band bottom, which frees 0.64 eV. The atoms then move, by 10.7 amu^½ Å in mass-weighted distance, and give 0.26 eV to phonons, so the emission peaks at 0.37 eV. By the forces that set off that motion, the phonons' mean energy is 20 meV, and so the Huang–Rhys factor is 13. That makes the band 0.17 eV wide at half its height in the cold, and 0.28 eV at 300 K. The two states' parabolas cross 0.13 eV up, which is the classical barrier to capture without light. Any error in HSE06's gap passes into these energies.", "Each layer's mean position in its plane was held, since in a supercell one defect can make whole layers slide, as it couldn't in a large crystal. "], "on DD-RSH-CAM": ["Our DFT code then relaxed the perfect cell and eight of the defect's structures in DD-RSH-CAM, on the same lattice but without dispersion forces. The perfect cell's atoms moved by up to 0.02 Å, which gained 0.09 eV, and the defect's structures were given the same moves beforehand. The valence-band top and the gap of 1.14 eV are DD-RSH-CAM's by our DFT code for the crystal's own cell, whose atoms were relaxed likewise, but on a k-mesh and with its symmetry kept. That widened the gap by 0.01 eV. DD-RSH-CAM's share of exact exchange falls from 100% at short range to 6% at long range, which is the inverse of the crystal's electronic permittivity, and is half way between at 0.4 Å. Where a band edge is made of d levels whose shell isn't full, DD-RSH-CAM's gap can be far too wide: by 1 to 3 eV in the monoxides from MnO to NiO (Liu et al., 2020, J. Phys.: Condens. Matter 32, 015502). In our tests it is 0.7 eV too wide in TiO₂, whose shell is empty, and in LiCoO₂, whose cobalt has no moment, it is 6.5 eV where HSE06 gives 4.2.", "The study in r²SCAN has these doubts. At a charge of +1 the larger supercell gave no usable energy for its lowest state, so that charge's energy and levels aren't settled. Whether a charge more positive than 0 is stable isn't known, since that turns on an energy that this method can't give. The hybrid started only from its structures, so a level beside a charge of +1 isn't settled here either.", "At each structure's end our DFT code searched for a lower electronic state, with the net spin free. The atoms were held in that search, so it can miss a state that is lower only once they have moved. At a charge of −3 it found a state 0.20 eV lower, with a net moment of 0.0 μB, which isn't counted, since the host's atoms take moments in it.", "With r²SCAN+rVV10, VASP also relaxed the states that are stable or nearly so in a larger supercell, of 114 atoms whose images lie 15.4 Å apart, and corrected them likewise. That changed their energies by +0.02 eV at 0, −0.03 eV at −1, −0.18 eV at −2 and −0.37 eV at −3. In that cell they and the perfect crystal were last relaxed with four k-points in place of one, which by itself changed their energies by up to 0.02 eV. One more state was run in that cell, but at a charge of +1, a carrier that was held in the first cell didn't stay localised there by our test, which can be too strict, so its energy is less sure. DD-RSH-CAM wasn't run in that cell, and its energies at those charges are given the same changes. A still larger cell might move a level by up to as much again, either way. Any other charge takes the change of the nearest one that was repeated.", "As the Fermi level rises through the gap, the defect's charge seems to go from +1 to 0, then −1, then −2. (+1/0) isn't settled, and came out 0.21 eV above the valence-band top and 0.93 eV below the conduction-band bottom. (0/−1) isn't settled, and came out 0.53 eV above the valence-band top and 0.61 eV below the conduction-band bottom. (−1/−2) isn't settled, and came out 0.57 eV above the valence-band top and 0.57 eV below the conduction-band bottom.", "Counting from the valence-band top, the study from r²SCAN+rVV10's energies, in HSE06's gap of 1.2 eV, has (+1/0) at 0.44 eV; (0/−1) at 0.59 eV; (−1/−2) at 0.78 eV; (−2/−3) at 1.14 eV. That puts (+1/0) 0.75 eV, (0/−1) 0.60 eV, (−1/−2) 0.41 eV and (−2/−3) 0.05 eV below HSE06's conduction-band bottom. Not all of that study's levels are settled.", "At a charge of −1, with two unpaired electrons and 90% of the atoms' spin on eight Mo, it has 6 Te at 2.76 to 2.82 Å, where Mo had 6 Te at 2.71 Å. At a charge of 0, with one unpaired electron and 83% of the atoms' spin on five Mo, it has 4 Te at 2.68 Å and 2 Mo at 2.79 Å, where Mo had 6 Te at 2.71 Å (of which 2 Te are now 3.35 Å away), and lies 1.1 Å off the site. At a charge of −2, with one unpaired electron and 83% of the atoms' spin on six Mo, it has 6 Te at 2.74 to 2.86 Å, where Mo had 6 Te at 2.71 Å. At a charge of +1, it has 4 Te at 2.69 Å and 2 Mo at 2.80 Å, where Mo had 6 Te at 2.71 Å (of which 2 Te are now 3.33 Å away), and lies 1.1 Å off the site.", "The defect's own relaxation in DD-RSH-CAM gained 0.01 eV at +1, 0.02 eV at 0, 0.02 eV at −1, 0.03 eV at −2 and 0.01 eV at −3.", "The following capture's numbers are only for information, and aren't settled, since its level isn't. At a charge of 0 the defect can capture an electron from the conduction-band bottom, which frees 0.61 eV. The atoms then move, by 10.7 amu^½ Å in mass-weighted distance, and give 0.26 eV to phonons, so the emission peaks at 0.36 eV. By the forces that set off that motion, the phonons' mean energy is 18 meV, and so the Huang–Rhys factor is 14. That makes the band 0.16 eV wide at half its height in the cold, and 0.28 eV at 300 K. The two states' parabolas cross 0.13 eV up, which is the classical barrier to capture without light. Any error in DD-RSH-CAM's gap passes into these energies.", "Each layer's mean position in its plane was held, since in a supercell one defect can make whole layers slide, as it couldn't in a large crystal. "]}, "run_times": ["HSE06 single point, with a search for lower states, in our DFT code, 2 runs (54 atoms): 813 to 1,432 s each on 8 vCPUs (Intel Xeon).", "HSE06 relaxation, with a search for lower states, in our DFT code, 9 runs (54 atoms): 411 to 8,203 s each on 8 vCPUs (AMD EPYC, Intel Xeon).", "HSE06 band edges of the host in our DFT code (6 atoms): 5 s on 16 vCPUs (AMD EPYC).", "HSE06 relaxation of the host's own cell in our DFT code (6 atoms): 12 s on 8 vCPUs (AMD EPYC).", "HSE06 band edges of the host in our DFT code (6 atoms): 23 s on 8 vCPUs (Intel Xeon).", "DD-RSH-CAM single point, with a search for lower states, in our DFT code, 2 runs (54 atoms): 838 to 2,687 s each on 8 vCPUs (Intel Xeon).", "DD-RSH-CAM relaxation, with a search for lower states, in our DFT code, 9 runs (54 atoms): 408 to 9,518 s each on 8 vCPUs (AMD EPYC, Intel Xeon).", "DD-RSH-CAM band edges of the host in our DFT code (6 atoms): 8 s on 16 vCPUs (AMD EPYC).", "DD-RSH-CAM relaxation of the host's own cell in our DFT code (6 atoms): 12 s on 8 vCPUs (AMD EPYC).", "DD-RSH-CAM band edges of the host in our DFT code (6 atoms): 22 s on 8 vCPUs (Intel Xeon).", "HSE06 single point of a reference in our DFT code, 2 runs (1 to 4 atoms): 11 to 23 s each on 8 vCPUs (AMD EPYC).", "r²SCAN+rVV10 single point, with a search for lower states, in our DFT code, 6 runs (54 atoms): 160 to 1,078 s each on 8 vCPUs (AMD EPYC, AMD EPYC 9755, Intel Xeon).", "r²SCAN+rVV10 single point of a reference in our DFT code, 2 runs (1 to 4 atoms): 4 s each on 8 vCPUs (AMD EPYC).", "G₀W₀ of the host in our DFT code (6 atoms): 19 s on 16 vCPUs (AMD EPYC).", "G₀W₀ of a doped supercell in our DFT code (54 atoms): 227 s on 16 vCPUs (AMD EPYC 9755)."]}